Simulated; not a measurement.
{"film": "amorphous TiSi₂O₆", "guest": "In", "method": "Plane-wave PAW DFT in our DFT code, at Γ, in fixed periodic cells with one added atom of the guest. Many starts were proposed by a learned potential, and r²SCAN found every structure here, with a cutoff of 330 eV, coarse grids and a held total spin. Energies are single points at those structures, with a free spin and the program's search for lower electronic states, in r²SCAN, r²SCAN+rVV10 and PBEsol at 570 eV, and in HSE06 and DD-PBE0 at 510 eV. (The cutoffs are smooth, and the program's warnings quote their upper ends, 10% higher.) Another method may prefer another site, spin or path than r²SCAN's. DD-PBE0 is PBE0 with 1/ε∞ of exact exchange, here 0.37. A full shell with a wide gap was tested for a magnetic state only in r²SCAN. There is no spin–orbit coupling, and no thermal or zero-point term. A cell's highest filled and lowest empty Kohn–Sham levels are given where they lie at the guest, shifted for its images, which can put them outside the gap.", "cells": "The film is modelled by 5 periodic cells, with no surface, which were chosen from 8 for a low energy and a wide gap. They were quenched from the melt, with springs to keep hot anions from pairing: 3 by the learned potential NEP89, under 1 GPa, at a median of about 10 K/ps and 2 by the learned potential PET-MAD-S 1.6 at a median of about 300 K/ps. The learned potential PET-MAD-S 1.6 then annealed each briefly and kept whichever of 210 or more local disturbances lowered it, and r²SCAN+rVV10 relaxed it to zero stress. This record uses 2 of them.", "check_against_measurements": "We found no measured energy of solution or charge level to check these against. Ten ions' bonds in silica, two silicate glasses and As₂Se₃ were a mean of 3.7% from those in X-ray absorption, and mostly too long, which missed our mark of 3%. The measured ions have compensating charges nearby, which these lack, and six are in a glass of another composition.", "known_errors": "Cells scatter by a median 0.14 eV, and in 10 trials another seed's first search moved the stablest energy by a mean of 0.15 eV (each about 6% of a typical one), and at worst by 0.65 eV. In cells four times as large, 9 energies at charge +1 moved by a mean of 0.02 eV (about 1%), 16 at +2 by 0.10 eV (2%), and 10 at higher charges by 0.25 eV (5%), and at worst by 0.53 eV. About a tenth of charged sites have a potential that is centred away from the guest, and can be further off. VASP's r²SCAN, at the same structures, differed from 21 energies of solution by a mean of 0.04 eV (1.5%). A search twice as hard found a site over 0.1 eV lower for 16 of 81 charges, and ended that much higher for 3. Real films have rarer and deeper sites, and other defects, than a few small cells do, and their density may differ.", "film_alone": {"atoms_in_a_cell": {"O": 72, "Si": 24, "Ti": 12}, "density_g_per_cm3": 2.47, "r²SCAN_permittivity_at_Γ_as_a_median_of_three_cells": {"static": 5.7, "optical": 2.7}, "gap_at_Γ_eV": {"r²SCAN": 3.78, "r²SCAN+rVV10": 3.78, "PBEsol": 3.38, "HSE06": 5.08, "DD-PBE0": 7.1}}, "definitions": "An energy of solution is that of moving one atom from its own crystal (tetragonal In, relaxed in each semilocal method on a dense mesh), or from the vacuum, to the lowest site found in a cell. Any electrons go to or from the middle of that method's gap. A real contact sets another Fermi level, and each eV higher adds the charge × 1 eV, so a negative energy needn't mean that the metal dissolves. A charge is the whole cell's, and needn't be the guest's oxidation state. Its images are corrected by Kumagai and Oba's scheme. Charges from 0 to +3 were tried. A learned potential relaxed over 100 starts in a cell, in its voids and its bonds, and at each charge r²SCAN relaxed the lowest few and some others. In cell 1 r²SCAN also started from low sites found there for Ru, Ir and Co. In cell 2 r²SCAN also started from low sites found there for Ir, K and Au. The guest replaces no atom, so a slow reaction with the film could end lower. A charge has values only if r²SCAN leaves no loose electron, hole or spin in the film in at least half of the cells, though the film's own bonds may take up or give a pair of electrons. A level under 0 or over the gap lies in a band. Two of the film's atoms count as bonded up to 0.33 Å over their covalent radii's sum, unless both are Si, Ge, B or P and they share two or more N, O or C neighbours. A bond is listed as broken or made only if their distance also changes by over 0.5 Å, and a metal's contacts with metals, Si or Ge aren't listed.", "stablest_charge_at_mid-gap": {"r²SCAN": "+1", "r²SCAN+rVV10": "+1", "PBEsol": "+1", "HSE06": "+1", "DD-PBE0": "+1"}, "its_mean_energy_of_solution_eV": {"from_its_crystal": {"r²SCAN": -0.93, "r²SCAN+rVV10": -1.04, "PBEsol": -0.63}, "from_the_free_atom": {"r²SCAN": -3.32, "r²SCAN+rVV10": -3.69, "PBEsol": -3.35, "HSE06": -3.15, "DD-PBE0": -3.28}}, "references'_moments_μB": {"the_free_atom": 1.0}, "mean_charge_levels_over_the_valence_edge_eV": {"r²SCAN": {"+3/+1": 1.21}, "r²SCAN+rVV10": {"+3/+1": 1.22}, "PBEsol": {"+3/+1": 0.92}, "HSE06": {"+3/+1": 1.91}, "DD-PBE0": {"+3/+1": 3.12}}, "methods_agree_on": {"the_stablest_charge": true, "the_sign_from_its_crystal": true, "the_sign_from_the_free_atom": true}, "by_charge": {"+1": {"mean_from_its_crystal_eV": {"r²SCAN": -0.93, "r²SCAN+rVV10": -1.04, "PBEsol": -0.63}, "mean_from_the_free_atom_eV": {"r²SCAN": -3.32, "r²SCAN+rVV10": -3.69, "PBEsol": -3.35, "HSE06": -3.15, "DD-PBE0": -3.28}, "r²SCAN_lowest_sites": {"cell 1": {"from_its_crystal_eV": -0.77, "the_same_in_VASP_6.6.1_eV": -0.75, "charge_correction_in_that_eV": 0.26, "film's_bonds_changed": {"made": {"Ti–O": 1}}, "neighbours_Å": "none (the nearest is O at 2.80)", "guest's_Bader_charge_e": 0.91, "cell's_moment_μB": 0, "highest_filled_level": {"over_the_film's_valence_edge_eV": -0.39, "share_on_the_guest": 0.56}}, "cell 2": {"charge_correction_in_that_eV": 0.3, "film's_bonds_changed": "none", "neighbours_Å": "O 2.53, O 2.62", "guest's_Bader_charge_e": 0.89, "cell's_moment_μB": 0, "highest_filled_level": {"over_the_film's_valence_edge_eV": 0.2, "share_on_the_guest": 0.62}, "atoms_within_3.6_Å_of_the_guest_xyz": "O 0.37 1.03 2.28; O 0.63 2.51 -0.40; O 2.72 -0.15 -0.70; O -1.03 -1.22 2.49; Si -0.43 0.04 3.30; O -1.52 2.94 1.41"}}}, "+2": {"mean_from_its_crystal_eV": {"r²SCAN": 0.04, "r²SCAN+rVV10": -0.09, "PBEsol": 0.58}, "mean_from_the_free_atom_eV": {"r²SCAN": -2.36, "r²SCAN+rVV10": -2.74, "PBEsol": -2.15, "HSE06": -2.25, "DD-PBE0": -2.71}, "r²SCAN_lowest_sites": {"cell 1": {"from_its_crystal_eV": -0.03, "the_same_in_VASP_6.6.1_eV": 0.04, "charge_correction_in_that_eV": 0.85, "film's_bonds_changed": {"broken": {"Ti–O": 2}, "made": {"Ti–O": 4}}, "neighbours_Å": "O 1.99, O 2.10, O 2.14, O 2.19, O 2.37", "guest's_Bader_charge_e": 2.01, "cell's_moment_μB": 1.0, "guest's_Hirshfeld_moment_μB": 0.01}, "cell 2": {"charge_correction_in_that_eV": 1.13, "film's_bonds_changed": "none", "neighbours_Å": "O 2.13, O 2.19, O 2.30", "guest's_Bader_charge_e": 1.46, "cell's_moment_μB": 1.0, "guest's_Hirshfeld_moment_μB": 0.66, "highest_filled_level": {"over_the_film's_valence_edge_eV": -0.4, "share_on_the_guest": 0.59}, "lowest_empty_level": {"over_the_film's_valence_edge_eV": 1.07, "share_on_the_guest": 0.59}}}}}, "charges_with_no_value": {"0": "In r²SCAN an electron lies in the film, away from the guest, in most or all of the cells."}, "doubts": ["Some of these results are doubtful; see the notes after them."], "notes_on_the_results": {"doubts": ["At charge +2 in cell 1, in r²SCAN, r²SCAN+rVV10, PBEsol and HSE06, an electron lies in the film, away from the guest.", "At charge +2 in cell 1, in DD-PBE0, much of the spin lies in the film, away from the guest.", "At charge +2 in cell 1, the film ends 0.06 eV lower in r²SCAN once the guest is taken out again, and that gain isn't counted.", "At charge +3 in cell 1, the film ends 0.06 eV lower in r²SCAN once the guest is taken out again, and that gain isn't counted."]}, "run_times": ["relaxations with a learned potential, and not DFT, 16 runs (109 atoms): 6 to 29 s each on one shared H100.", "relaxations at each charge, in r²SCAN at the searches' cutoff, in our DFT code, 2 runs (109 atoms): 66 to 71 s each on one H100.", "relaxations at each charge, in r²SCAN at the searches' cutoff, in our DFT code, 6 runs (109 atoms): 206 to 484 s each on 4 vCPUs (AMD EPYC 9755).", "single points in r²SCAN, then r²SCAN+rVV10, then PBEsol, with the search for lower states, in our DFT code, 8 runs (108 to 109 atoms): 96 to 407 s each on 8 vCPUs (AMD EPYC, AMD EPYC 9755).", "single points in HSE06, then DD-PBE0, with the search for lower states, in our DFT code, 2 runs (108 atoms): 19 to 23 s each on one H200.", "relaxations of the film with the guest taken out, in r²SCAN at the searches' cutoff, in our DFT code, 2 runs (108 atoms): 223 to 370 s each on 4 vCPUs (AMD EPYC 9755).", "single points in r²SCAN, with the search for lower states, in our DFT code (108 atoms): 319 s on 8 vCPUs (AMD EPYC 9755).", "single points in HSE06, then DD-PBE0, with the search for lower states, in our DFT code, 6 runs (109 atoms): 17 to 53 s each on one H100.", "the free atom in r²SCAN, in our DFT code (1 atoms): 252 s on 8 vCPUs (AMD EPYC).", "the free atom in r²SCAN+rVV10, in our DFT code (1 atoms): 210 s on 8 vCPUs (AMD EPYC).", "the free atom in PBEsol, in our DFT code (1 atoms): 164 s on 8 vCPUs (AMD EPYC).", "the free atom in HSE06, in our DFT code (1 atoms): 143 s on 8 vCPUs (AMD EPYC).", "the free atom in DD-PBE0, in our DFT code (1 atoms): 320 s on 8 vCPUs (AMD EPYC 9755).", "the guest's own crystal, relaxed in r²SCAN, in our DFT code (1 atoms): 46 s on 8 vCPUs (AMD EPYC).", "the guest's own crystal, relaxed in r²SCAN+rVV10, in our DFT code (1 atoms): 32 s on 8 vCPUs (AMD EPYC).", "the guest's own crystal, relaxed in PBEsol, in our DFT code (1 atoms): 26 s on 8 vCPUs (AMD EPYC)."]}